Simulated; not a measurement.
{"material": "amorphous Si₇₀B₃₀ oxide", "family": "silicate glasses and oxynitrides", "design": {"base": "Si", "second": "B", "second_percent": 30, "third": null, "third_percent": 0, "fourth": null, "fourth_percent": 0, "nitrogen": 0}, "nominal_atomic_percent": {"B": 10.53, "O": 64.91, "Si": 24.56}, "method": "The learned potential PET-MAD-S 1.6 cooled 6 melts of about 98 atoms (starting temperature 4400 to 4500 K) at 120 K/ps, with its pressure corrected to DFT's, to 45% of their starting temperature, and then to 300 K in a few ps. r²SCAN+rVV10 then relaxed each glass's atoms and volume at 0 K. Springs kept the hot anions from pairing. So fast a quench leaves more disorder than a real glass has, and the composition may really crystallise or unmix. VASP then calculated the cells in r²SCAN+rVV10 at one k-point, without spin. A cell counts as relaxed if no force is over 0.15 eV/Å. A learned potential proposes how the ions follow a strain or a field, and directions in which it slides are pinned. That can leave one cell's modulus a fifth too high. The moduli are Voigt's averages, an upper bound. Neighbours are counted within 1.32 times the cation's usual distance to its three nearest anions, and their means are over the cations. The mean bond length averages each kind of bond's median. The formation energy is from the elements' crystals and molecules, whose runs had their own cutoff and k-meshes, with no correction. The electrons' responses are plain r²SCAN's. The spectrum is of independent electrons on a finer mesh, with the empty bands raised by HSE06's shift. Tauc's line is fitted where α is 30,000 to 200,000 per cm, and no gap is given where it ends well below the cells' lowest transitions. The index is at 633 nm, from ε∞ in a finite field, with that spectrum's dispersion.", "check_against_measurements": {"summary": "Against measurements on dense films and bulk glasses of oxides and oxynitrides, this method's mean error, and its root-mean-square error in a change, were: density 1% low and 5% (45 cases); Young's modulus 18% low and 21% (29 cases); index 1% high and 3% (34 cases); dielectric constant κ 3% low and 37% (76 cases); Tauc gap 13% low and 23% (31 cases, and 1 with no value). Over amorphous materials of all sorts, they were 1% high and 2% for 50 bond lengths, and 1% high and 13% for 53 coordination numbers. No formation energy or thermal conductivity was compared.", "properties": {"density": {"bar": "met", "least_change_taken_as_resolved": "12%"}, "Young's modulus": {"bar": "missed, with an error in a change of 21% (23% among films), against a bar of 11% and 64% for predicting no change", "least_change_taken_as_resolved": "26%"}, "refractive index": {"bar": "missed, with an error in a change of 4.1% among films, against a bar of 3.5% and 19% for predicting no change", "least_change_taken_as_resolved": "7%"}, "dielectric constant κ": {"bar": "missed, with an error in a change of 37% (45% among films), against a bar of 15% and 90% for predicting no change", "least_change_taken_as_resolved": "57%"}, "Tauc gap": {"bar": "missed, with an error in a change of 23%, against a bar of 9% and 39% for predicting no change", "least_change_taken_as_resolved": "26%"}, "mean bond length": {"bar": "missed, with an error in a change of 2.7% among films, against a bar of 2% and 22% for predicting no change", "least_change_taken_as_resolved": "4%"}, "mean coordination number": {"bar": "missed, with an error in a change of 13% (15% among films), against a bar of 10% and 69% for predicting no change", "least_change_taken_as_resolved": "17%"}}}, "density_g_per_cm3": {"mean": 2.128, "standard_error": 0.031, "cells": 6}, "youngs_modulus_gpa": {"mean": 52.766, "standard_error": 3.21, "cells": 5}, "refractive_index": {"mean": 1.463, "standard_error": 0.009, "cells": 4}, "static_dielectric_constant": {"mean": 3.658, "standard_error": 0.09, "cells": 4}, "tauc_gap_ev": {"mean": 8.363, "standard_error": 0.105, "cells": 4}, "mean_coordination": {"mean": 3.691, "standard_error": 0.012, "cells": 6}, "mean_bond_length_angstrom": {"mean": 1.558, "standard_error": 0.002, "cells": 6}, "formation_energy_ev_per_atom": {"mean": -2.848, "standard_error": 0.007, "cells": 6}, "reuss_lower_bound_on_youngs_modulus_gpa": 44.942, "neighbours": {"B": {"O": {"number": 2.968, "median_distance_angstrom": 1.367}}, "O": {"B": {"number": 0.48, "median_distance_angstrom": 1.367}, "Si": {"number": 1.514, "median_distance_angstrom": 1.619}}, "Si": {"O": {"number": 4.0, "median_distance_angstrom": 1.619}}}, "spectrum": {"note": "Near and below the gap it includes the defect states that so fast a quench leaves.", "photon_energy_ev": [7.4, 7.9, 8.4, 8.9, 9.4, 9.9, 10.4, 10.9, 11.4], "epsilon_2": [0.001, 0.008, 0.041, 0.143, 0.45, 0.951, 1.481, 1.546, 1.752]}, "notes_on_the_results": {"remarks": ["Cell 6 gave no elastic constants. They came out unstable, which this method's noise can cause.", "HSE06's highest filled and lowest empty levels at Γ, which may be a defect's, lie 7.51, 7.23, 7.33, 7.11 eV apart in the cells. It puts the six levels on each side of the gap 1.16 eV further apart, on average, than r²SCAN does.", "Tauc's line is fitted to the cells' mean r²SCAN spectrum of independent electrons, raised by that much, where α is 30,000 to 200,000 cm⁻¹. α first reaches 10,000 cm⁻¹ at 8.40 eV and 100,000 cm⁻¹ at 9.35 eV.", "The cells' own indices are 1.454, 1.447, 1.488, 1.463, and those cells' mean density is 2.144 g/cm³."]}, "run_times": ["melt and quench on the learned potential PET-MAD-S 1.6, 6 runs (97 to 102 atoms): 3,281 to 6,959 s each on 4 vCPUs (AMD EPYC, Intel Xeon).", "r²SCAN+rVV10 relaxation in VASP, 6 runs (97 to 102 atoms): 223 to 383 s each on 16 vCPUs (AMD EPYC, Intel Xeon).", "r²SCAN response to a field in VASP, 4 runs (97 atoms): 559 to 1,445 s each on 16 vCPUs (AMD EPYC, Intel Xeon).", "r²SCAN response to a field in VASP (again, by damped steps, as the Born charges had missed their sum rule), 3 runs (97 atoms): 922 to 2,147 s each on 16 vCPUs (AMD EPYC, Intel Xeon).", "r²SCAN+rVV10 force constants in VASP, 4 runs (97 atoms): 377 to 659 s each on 16 vCPUs (AMD EPYC, Intel Xeon).", "r²SCAN+rVV10 elastic constants in VASP, 5 runs (97 to 102 atoms): 643 to 1,314 s each on 16 vCPUs (AMD EPYC, Intel Xeon).", "HSE06 levels in VASP, 4 runs (97 atoms): 81 to 156 s each on 16 vCPUs (AMD EPYC, Intel Xeon).", "r²SCAN optical spectrum in VASP, 4 runs (97 atoms): 311 to 450 s each on 16 vCPUs (Intel Xeon).", "r²SCAN+rVV10 elastic constants in VASP, with no result: 606 s on 16 vCPUs (Intel Xeon)."]}